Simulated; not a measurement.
{"formula": "Ti5Rh4Ga", "space_group": "P4/mmm", "property": "magnetic ground state among collinear orders", "method": {"name": "r²SCAN", "program": "dft", "known_error": "On metals with no moment on V to Ni or in an f shell in our tests, it told rightly whether a magnet has a net moment or is an antiferromagnet in 4 of 7, gave moments to 7 of 18 that have no magnetic order, and made weak magnets' moments several times too large. Its competing phases and elements may have used any of our builds. Put on one zero, their energies agreed within 0.13 meV per atom in nine of ten, but about one magnetic run in fifty ended in another state."}, "notes": ["The moments are spins alone, and a site's is that within a sphere whose radius is about 0.4 of its atom's shortest bond.", "A label such as Ti1 counts that element's sites, in the structure's order.", "The polarisation is averaged over about 0.1 eV."], "caution": "Some of these results are doubtful; see the notes after them.", "values": {"magnetic_order": "ferromagnetic", "kind_of_order_is_decided_in_this_method": false, "net_moment_μB_per_formula_unit": 1.17, "magnetisation_T": 0.091, "site_moments_μB": {"Ti1": 0.09, "Ti2": 0.16, "Ti3": 0.21, "Rh2": 0.03}, "spin_polarisation_at_fermi_level_percent": 10, "list_of_orders": [{"order": "parallel spins", "energy_meV_per_magnetic_atom": 0}, {"order": "another order (0.2 μB on only half of the Ti)", "energy_meV_per_magnetic_atom": 1.9}, {"order": "no moments", "energy_meV_per_magnetic_atom": 4.3}]}, "structure": {"cell": {"a": 3.198, "c": 14.589}, "sites": [["Ti", "1a", 0, 0, 0], ["Ti", "2g", 0, 0, 0.1986], ["Ti", "2g", 0, 0, 0.3963], ["Rh", "2h", 0.5, 0.5, 0.0998], ["Rh", "2h", 0.5, 0.5, 0.3002], ["Ga", "1d", 0.5, 0.5, 0.5]], "relaxed_in": "r²SCAN", "starting_structure": "a calculated one from the Alexandria database"}, "ground_state": {"method": "r²SCAN", "program": "dft", "energy_above_hull_meV_per_atom": 81}, "notes_on_the_results": {"notes": ["By their coarse meshes of k-points, the list's energies can be several meV off.", "The magnetic order is undecided, since the lowest states are too close to rank with confidence. One of them has opposed spins and no net moment, and the values are for another. DFT often gives a metal weak moments that the real one lacks, so this one's may not be real.", "This is the lowest state found from eight collinear starts. The list's distances and energies, per magnetic atom, are from rougher runs with fewer k-points, on the structure relaxed from parallel spins. With the full k-points, and relaxed only where that promised a gain, the best other state lies 1.6 meV per magnetic atom higher. The atoms that count as magnetic here are 4/5 of the Ti."]}}